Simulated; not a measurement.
{"material": "amorphous Hf₆₀Si₂₉Al₁₁ oxynitride with 38% N", "family": "amorphous high-κ oxides", "design": {"base": "Hf", "second": "Al", "second_percent": 11, "third": "Si", "third_percent": 29, "fourth": null, "fourth_percent": 0, "nitrogen": 38}, "nominal_atomic_percent": {"Al": 4.18, "Hf": 22.78, "N": 23.58, "O": 38.47, "Si": 11.01}, "method": "One cell of this glass, which learned potentials quenched from the melt and DFT then relaxed. One cell's values scatter about the glass's. Springs kept the hot anions from pairing. So fast a quench leaves more disorder than a real glass has, and the composition may really crystallise or unmix. VASP then calculated the cells in r²SCAN+rVV10 at one k-point, without spin. A cell counts as relaxed if no force is over 0.15 eV/Å. A learned potential proposes how the ions follow a strain or a field, and directions in which it slides are pinned. That can leave one cell's modulus a fifth too high. The moduli are Voigt's averages, an upper bound. Neighbours are counted within 1.32 times the cation's usual distance to its three nearest anions, and their means are over the cations. The mean bond length averages each kind of bond's median. The formation energy is from the elements' crystals and molecules, whose runs had their own cutoff and k-meshes, with no correction. The electrons' responses are plain r²SCAN's. The spectrum is of independent electrons on a finer mesh, with the empty bands raised by HSE06's shift. Tauc's line is fitted where α is 30,000 to 200,000 per cm, and no gap is given where it ends well below the cells' lowest transitions. The index is at 633 nm, from ε∞ in a finite field, with that spectrum's dispersion.", "check_against_measurements": {"summary": "Against measurements on dense films and bulk glasses of oxides and oxynitrides, this method's mean error, and its root-mean-square error in a change, were: density 1% low and 5% (45 cases); Young's modulus 18% low and 21% (29 cases); index 1% high and 3% (34 cases); dielectric constant κ 3% low and 37% (76 cases); Tauc gap 13% low and 23% (31 cases, and 1 with no value). Over amorphous materials of all sorts, they were 1% high and 2% for 50 bond lengths, and 1% high and 13% for 53 coordination numbers. No formation energy or thermal conductivity was compared.", "properties": {"density": {"bar": "met", "least_change_taken_as_resolved": "12%"}, "Young's modulus": {"bar": "missed, with an error in a change of 21% (23% among films), against a bar of 11% and 64% for predicting no change", "least_change_taken_as_resolved": "26%"}, "refractive index": {"bar": "missed, with an error in a change of 4.1% among films, against a bar of 3.5% and 19% for predicting no change", "least_change_taken_as_resolved": "7%"}, "dielectric constant κ": {"bar": "missed, with an error in a change of 37% (45% among films), against a bar of 15% and 90% for predicting no change", "least_change_taken_as_resolved": "57%"}, "Tauc gap": {"bar": "missed, with an error in a change of 23%, against a bar of 9% and 39% for predicting no change", "least_change_taken_as_resolved": "26%"}, "mean bond length": {"bar": "missed, with an error in a change of 2.7% among films, against a bar of 2% and 22% for predicting no change", "least_change_taken_as_resolved": "4%"}, "mean coordination number": {"bar": "missed, with an error in a change of 13% (15% among films), against a bar of 10% and 69% for predicting no change", "least_change_taken_as_resolved": "17%"}}}, "atoms_in_the_cell": {"Al": 4, "Hf": 23, "N": 24, "O": 38, "Si": 11}, "density_g_per_cm3": 7.665, "youngs_modulus_gpa": 163.215, "mean_coordination": 5.395, "mean_bond_length_angstrom": 2.035, "formation_energy_ev_per_atom": -2.655, "bulk_modulus_gpa": 125.789, "shear_modulus_gpa": 63.57, "failures": [], "structure_from_the_learned_potential": {"cubic_cell_side_angstrom": 10.612, "positions_angstrom": {"Al": [[0.066, 2.591, 7.275], [2.74, 10.069, 8.833], [0.995, 4.726, 4.963], [8.888, 0.219, 2.547]], "Hf": [[6.411, 3.109, 1.703], [3.334, 4.251, 7.358], [8.986, 4.909, 9.505], [2.569, 7.321, 6.444], [8.052, 0.043, 7.41], [3.274, 4.74, 2.364], [9.23, 7.997, 0.669], [0.168, 7.977, 3.523], [5.287, 1.206, 9.134], [1.863, 6.898, 9.639], [1.217, 9.88, 0.935], [1.402, 2.523, 9.904], [6.526, 5.985, 0.387], [0.399, 10.262, 6.169], [10.017, 7.183, 6.493], [8.911, 2.413, 4.962], [5.497, 3.407, 5.064], [8.705, 5.393, 3.751], [0.275, 2.599, 2.537], [4.968, 9.508, 6.446], [6.85, 5.631, 6.832], [8.754, 1.686, 10.182], [3.561, 9.667, 3.514]], "N": [[9.445, 9.004, 7.322], [7.593, 4.12, 0.225], [0.966, 8.347, 5.488], [3.809, 2.729, 5.872], [2.778, 3.06, 0.929], [9.948, 9.429, 1.945], [9.985, 1.152, 3.695], [2.418, 5.354, 5.902], [9.329, 3.671, 3.205], [9.619, 1.243, 6.642], [6.462, 7.799, 3.745], [7.251, 10.219, 3.172], [4.925, 0.104, 4.657], [3.479, 6.328, 8.318], [0.229, 8.564, 10.098], [2.765, 8.702, 10.427], [2.665, 0.836, 10.208], [8.992, 10.499, 9.391], [10.404, 6.108, 4.646], [4.753, 4.829, 0.685], [9.865, 6.499, 2.022], [1.051, 10.28, 8.109], [1.845, 2.551, 7.718], [4.787, 9.081, 1.938]], "O": [[8.765, 5.482, 7.621], [4.777, 3.66, 3.135], [0.919, 6.965, 7.832], [5.198, 7.585, 10.133], [3.465, 8.842, 7.681], [5.588, 5.559, 4.985], [1.825, 8.824, 2.641], [0.082, 3.901, 0.875], [7.057, 9.351, 5.93], [5.471, 4.217, 6.992], [0.221, 1.356, 0.682], [1.875, 5.956, 1.209], [5.714, 7.489, 7.229], [1.601, 3.955, 3.418], [7.991, 6.879, 5.598], [3.767, 8.356, 5.088], [4.366, 3.076, 9.128], [10.038, 3.015, 8.979], [6.75, 5.468, 2.56], [6.656, 2.193, 3.579], [0.04, 5.899, 10.126], [10.528, 3.561, 5.814], [2.806, 0.629, 2.251], [8.036, 1.504, 1.398], [7.19, 1.845, 8.953], [9.157, 8.718, 4.477], [7.673, 4.181, 5.32], [6.155, 5.734, 8.888], [5.097, 1.761, 0.846], [7.211, 8.136, 1.24], [8.206, 6.69, 10.045], [6.086, 10.476, 7.836], [5.018, 10.127, 10.093], [2.337, 4.481, 9.516], [2.084, 0.59, 5.586], [4.201, 6.415, 2.928], [7.205, 1.281, 5.643], [3.776, 0.649, 7.648]], "Si": [[6.457, 0.651, 4.267], [10.289, 9.533, 8.787], [5.657, 6.317, 3.575], [4.4, 8.875, 0.275], [0.305, 5.502, 1.113], [5.011, 6.899, 8.601], [7.635, 8.32, 4.853], [6.415, 8.921, 2.442], [3.439, 1.472, 0.998], [3.719, 3.968, 10.326], [2.841, 1.604, 6.62]]}}, "structure_relaxed_by_dft": {"cubic_cell_side_angstrom": 10.58, "positions_angstrom": {"Al": [[0.056, 2.59, 7.24], [2.734, 10.04, 8.796], [0.991, 4.718, 4.945], [8.859, 0.213, 2.536]], "Hf": [[6.395, 3.13, 1.701], [3.33, 4.243, 7.332], [8.969, 4.884, 9.48], [2.57, 7.314, 6.433], [8.009, 0.062, 7.433], [3.264, 4.71, 2.385], [9.185, 8.002, 0.62], [0.161, 7.95, 3.492], [5.275, 1.207, 9.109], [1.852, 6.878, 9.611], [1.224, 9.868, 0.933], [1.399, 2.529, 9.856], [6.504, 5.988, 0.381], [0.363, 10.238, 6.104], [9.978, 7.16, 6.468], [8.86, 2.409, 4.943], [5.499, 3.348, 5.06], [8.664, 5.368, 3.729], [0.277, 2.575, 2.524], [4.963, 9.496, 6.432], [6.831, 5.601, 6.813], [8.755, 1.669, 10.169], [3.507, 9.658, 3.536]], "N": [[9.413, 8.984, 7.297], [7.57, 4.096, 0.218], [0.961, 8.315, 5.459], [3.773, 2.733, 5.834], [2.773, 3.057, 0.925], [9.925, 9.408, 1.914], [9.973, 1.123, 3.703], [2.412, 5.354, 5.88], [9.301, 3.652, 3.18], [9.558, 1.25, 6.628], [6.435, 7.769, 3.751], [7.238, 10.174, 3.187], [4.898, 0.13, 4.642], [3.472, 6.293, 8.287], [0.261, 8.518, 10.052], [2.76, 8.69, 10.399], [2.668, 0.842, 10.16], [8.98, 10.431, 9.391], [10.367, 6.091, 4.61], [4.756, 4.812, 0.702], [9.806, 6.493, 1.994], [1.057, 10.248, 8.053], [1.836, 2.535, 7.68], [4.753, 9.064, 1.962]], "O": [[8.752, 5.436, 7.585], [4.764, 3.623, 3.142], [0.91, 6.953, 7.807], [5.177, 7.569, 10.11], [3.489, 8.804, 7.692], [5.574, 5.514, 4.986], [1.818, 8.798, 2.62], [0.071, 3.881, 0.858], [7.037, 9.368, 5.905], [5.468, 4.166, 6.973], [0.21, 1.35, 0.661], [1.867, 5.932, 1.231], [5.699, 7.479, 7.185], [1.596, 3.922, 3.414], [7.958, 6.876, 5.605], [3.753, 8.351, 5.087], [4.354, 3.077, 9.096], [10.013, 2.993, 8.948], [6.711, 5.435, 2.546], [6.691, 2.185, 3.565], [0.046, 5.883, 10.09], [10.493, 3.545, 5.775], [2.782, 0.627, 2.228], [8.022, 1.492, 1.402], [7.2, 1.792, 8.898], [9.142, 8.689, 4.48], [7.665, 4.174, 5.296], [6.13, 5.733, 8.851], [5.092, 1.765, 0.838], [7.172, 8.106, 1.239], [8.179, 6.66, 9.997], [6.057, 10.397, 7.861], [5.02, 10.115, 10.098], [2.321, 4.474, 9.489], [2.088, 0.555, 5.545], [4.173, 6.392, 2.937], [7.124, 1.326, 5.664], [3.781, 0.647, 7.602]], "Si": [[6.438, 0.652, 4.26], [10.279, 9.491, 8.751], [5.632, 6.288, 3.583], [4.384, 8.862, 0.297], [0.293, 5.486, 1.115], [4.99, 6.907, 8.566], [7.608, 8.311, 4.846], [6.38, 8.894, 2.447], [3.435, 1.474, 0.983], [3.72, 3.969, 10.303], [2.831, 1.593, 6.578]]}}, "run_times": ["melt and quench on the learned potential PET-MAD-S 1.6 (with VASP's single points, to correct its pressure), 6 runs (97 to 103 atoms): 2,782 to 7,656 s each on 4 vCPUs (AMD EPYC, Intel Xeon).", "r²SCAN+rVV10 relaxation in VASP, 6 runs (97 to 103 atoms): 331 to 734 s each on 16 vCPUs (AMD EPYC, Intel Xeon).", "r²SCAN response to a field in VASP, 4 runs (97 to 103 atoms): 585 to 1,757 s each on 16 vCPUs (AMD EPYC, Intel Xeon).", "r²SCAN+rVV10 force constants in VASP, 4 runs (97 to 103 atoms): 567 to 781 s each on 16 vCPUs (AMD EPYC, Intel Xeon).", "r²SCAN+rVV10 elastic constants in VASP, 5 runs (97 to 103 atoms): 870 to 1,372 s each on 16 vCPUs (AMD EPYC).", "HSE06 levels in VASP, 4 runs (97 to 103 atoms): 148 to 225 s each on 16 vCPUs (AMD EPYC).", "r²SCAN optical spectrum in VASP, 4 runs (97 to 103 atoms): 455 to 790 s each on 16 vCPUs (AMD EPYC, Intel Xeon).", "r²SCAN+rVV10 elastic constants in VASP, with no result: 1,104 s on 16 vCPUs (Intel Xeon)."]}